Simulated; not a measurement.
{"formula": "SrCaMn2O6", "space_group": "Pmc2_1", "property": "altermagnetism and spin splitting", "method": {"name": "r²SCAN+U (U = 1.7 eV on Mn)", "program": "dft", "known_error": "Its classing of a given order agreed with a second analysis for all 137 antiferromagnets in our tests, and r²SCAN overstated the largest splitting by 40% in the one metal that we set against photoemission (Yang et al., arXiv:2405.12575)."}, "notes": ["These values belong to the calculated collinear order, which may well not be the real one, and another order would have others.", "The remaining notes are on the crystal's structure and ground state.", "In our tests on oxides, the gap in r²SCAN with a U missed measured ones by 0.5 eV on average, and was about as often too wide as too narrow.", "r²SCAN+U can choose the wrong magnetic order, or give one to a crystal that really has none."], "values": {"is_altermagnet": true, "largest_spin_moment_within_a_sphere_μB": 2.51, "wave_type": "d", "mean_splitting_in_the_top_1_eV_of_filled_states_eV": 0.023, "mean_splitting_in_the_bottom_1_eV_of_empty_states_eV": 0.011, "largest_splitting_in_those_filled_states_eV": 0.178, "is_clearly_below_other_sorts_of_order": false, "best_other_order_less_best_altermagnet_meV_per_magnetic_atom": null}, "structure": {"cell": {"a": 7.527, "b": 5.333, "c": 5.313}, "sites": [["Sr", "2a", 0, 0.2468, 0], ["Ca", "2b", 0.5, 0.2517, 0.0373], ["Mn", "4c", 0.2546, 0.2489, 0.5149], ["O", "2a", 0, 0.2899, 0.5135], ["O", "2b", 0.5, 0.1909, 0.5048], ["O", "4c", 0.2327, 0.0239, 0.2395], ["O", "4c", 0.2841, 0.4753, 0.7881]], "relaxed_in": "r²SCAN+U (U = 1.7 eV on Mn)", "starting_structure": "a calculated one from the Materials Project"}, "ground_state": {"method": "r²SCAN+U", "program": "dft", "energy_above_hull_meV_per_atom": 40, "magnetic_order": "antiferromagnetic"}, "notes_on_the_results": {"notes": ["In the calculated order, spins are opposed in all of the Mn–Mn pairs at 3.69 Å and in all at 3.76 Å. The real crystal's pattern can be another.", "It is an altermagnet, of d-wave type. No translation or inversion takes one spin's atoms to the other's, but a mirror does. So the two spins' bands are split, with a sign that changes across two surfaces through Γ. Of the orders that were searched, the best that isn't an altermagnet came out no higher than it. That compares the best order of each sort on the structure and k-points of the search's rougher runs, and so leaves out what each gains by relaxing. An order that alternates from cell to cell is no altermagnet. For each of the 7 distinct ways to double the cell, the one that is most like this order was also run, with no atom moved from this order's own relaxed structure. The lowest of those, which alternates across the (100) planes, lies 6 meV per Mn higher.", "The splittings leave out spin–orbit coupling, and are between each band and the same band of the other spin at its k-point. A mean splitting is over a mesh of 1,009 k-points that is skewed to keep off the planes where symmetry allows no splitting. The largest splitting found in the top 1 eV of the filled states is 0.18 eV, between −0.76 and −0.58 eV from the valence top, at a point near k = (0.21, 0.26, 0.13). Bands are paired in order of energy, which understates a splitting where they cross. Here k is in the reciprocal axes of the conventional cell."]}, "run_times": {"this_property": ["r²SCAN+U single point with band energies (20 atoms, 192 k-points, bands at 504 k-points, spin-polarised): 92 s on 16 vCPUs (AMD EPYC).", "r²SCAN+U single point, 8 runs (spin-polarised): from 22 s (20 atoms, 128 k-points) to 55 s (40 atoms, 64 k-points) on 16 vCPUs (AMD EPYC), summing to 5.1 min.", "Together these used 1.8 vCPU-hours."]}}